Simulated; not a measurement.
{"formula": "KTl2NpBr6", "space_group": "P2_1/c", "property": "refractive index and optical absorption", "method": {"name": "r²SCAN+rVV10 by independent particles, moved to HSE06's gap, without excitons, local fields, phonons or spin–orbit coupling", "program": "dft", "known_error": "We have no test on magnets, and in our tests on 54 other crystals with direct gaps over 1.2 eV, it missed the refractive index measured below the gap by 3% on average."}, "notes": ["In a magnet one shift for all transitions is crude, and those within an ion's own shell, which colour many such crystals, are missing. With Tl and Np, spin–orbit coupling could lower the edge by anything from almost nothing to about 1.2 eV, and no value from this spectrum is corrected for that. If p, d or f levels of Tl and Np form a band edge, spin–orbit coupling mixes them, which can brighten a weak or forbidden transition, though not one that parity forbids, and can shrink the spread between polarisations. r²SCAN+rVV10 misplaces the f levels of Np, so the transitions from or to them are unreliable.", "Spin–orbit coupling, which is left out, splits a partly filled f shell, and may change the gap and this spectrum markedly.", "The onsets share the error of HSE06's gap. We have no test on such magnets, and in our tests on four magnetic dioxides of actinides HSE06 missed the measured gap by 0.3 eV on average.", "The remaining notes are on the crystal's structure and ground state.", "A partly filled 5f shell has several states in r²SCAN, and a calculation can end in one that is up to 0.1 eV per atom above the lowest, with another gap and another ranking of the magnetic orders.", "The ground state's moments on neptunium are the spins alone, without the orbital moments that spin–orbit coupling brings. The real moments on neptunium, and their order, may be quite different, or they may vanish.", "r²SCAN puts the filled 5f levels of neptunium too high and the empty ones too low, so the real gap may be much wider than r²SCAN's, as it was by 1.5 to 2 eV in our tests of three dioxides.", "With spin–orbit coupling a gap in r²SCAN+rVV10 is usually too narrow, so it needn't be nearer the real one than the gap without.", "r²SCAN+rVV10 can choose the wrong magnetic order, or give one to a crystal that really has none."], "caution": "The crystal's structure or ground state is in some doubt; see the notes after the results.", "structure": {"cell": {"a": 7.465, "b": 8.593, "c": 12.889, "beta": 121.21}, "sites": [["K", "2a", 0, 0, 0], ["Tl", "4e", 0.1993, 0.097, 0.743], ["Np", "2d", 0.5, 0, 0.5], ["Br", "4e", 0.1241, 0.1663, 0.4454], ["Br", "4e", 0.2792, 0.7062, 0.4279], ["Br", "4e", 0.4105, 0.0618, 0.2573]], "relaxed_in": "r²SCAN+rVV10", "starting_structure": "a calculated one from the Alexandria database"}, "values": {"refractive_index_at_long_wavelengths": 1.86, "electronic_permittivity": 3.48, "refractive_index_at_589_nm": 1.91, "refractive_index_at_589_nm_by_polarisation": {"at 7° from c": 1.88, "nearly perpendicular to the bc plane": 1.9, "along b": 1.94}, "birefringence_at_long_wavelengths": 0.05, "birefringence_at_589_nm": 0.056, "abbe_number": 30, "onset_of_direct_absorption_at_1_per_μm_eV": 4.52, "onset_above_band_gap_eV": 0.82, "onset_of_direct_absorption_at_10_per_μm_eV": 4.9, "direct_absorption_at_589_nm_per_μm": 0, "efficiency_of_an_ideal_solar_cell_0.5_μm_thick_by_direct_absorption_percent": 0.1}, "ground_state": {"method": "r²SCAN+rVV10", "program": "dft", "energy_above_hull_meV_per_atom": 46, "magnetic_order": "ferromagnetic", "kind_of_order_is_decided_in_this_method": false}, "notes_on_the_results": {"notes": ["Every transition is moved up by 1.80 eV, which makes the least direct gap 3.71 eV, as in HSE06. That is also its band gap, to within 0.02 eV.", "The transition across r²SCAN+rVV10's least direct gap, at Γ, is forbidden or nearly so: its Kane energy 2|p|²/m is under 0.01 eV. The first transition at that point whose mean Kane energy is 1 eV or more lies 2.61 eV higher.", "Direct absorption that is under 1 per μm, but can still matter in a thick piece, begins at the least direct gap of 3.71 eV.", "Some polarisation reaches 1 per μm at 4.50 eV, and at 4.70 eV all of them do, a spread of 0.21 eV. The first polarisation lies nearly perpendicular to the ab plane and the last at 14° from a, 80° apart.", "Up to 11 eV, the mean ε₂, smoothed by 0.1 eV, has peaks of 0.97 at 5.1 eV, 7.3 at 7.5 eV and 4.1 at 10.5 eV.", "The remaining notes are on the crystal's structure and ground state.", "The magnetic order is undecided, since the lowest states are too close to rank with confidence."]}, "run_times": {"this_property": ["HSE06 single point with band energies, 2 runs (20 atoms, 12 k-points, bands at 8 k-points, spin-polarised): 8.7 to 12 min each on 32 vCPUs (Intel Xeon).", "PBEsol+U single point, 2 runs (20 atoms, 4 k-points, spin-polarised): 37 s to 5.3 min each on 4 vCPUs (Intel Xeon).", "PBEsol+U search for the lowest filling of the orbitals (20 atoms, 4 k-points, spin-polarised, light settings): 9.4 min on 4 vCPUs (Intel Xeon).", "r²SCAN+rVV10 single point with independent-particle optics, 2 runs (20 atoms, 72 k-points, spin-polarised): 7.3 min (1 k-point for the optics, 65 empty bands) and 57 min (144 empty bands, k·p interpolation between the k-points) on 16 vCPUs (Intel Xeon).", "Together these used 29 vCPU-hours."]}}